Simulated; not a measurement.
{"formula": "K3Sr2USe6", "space_group": "C2/m", "property": "electric field gradients and quadrupole couplings", "method": {"name": "r²SCAN+rVV10", "program": "dft", "known_error": "In our tests on 74 crystals, none a known magnet or with a U, 83 quadrupole couplings lay typically 10% from the measured ones, but small ones can be far off, and in four salts with nearly degenerate d orbitals Fe's Mössbauer splittings were mostly 1.6 to 3 times too large."}, "notes": ["The gradients are for atoms at rest. Vzz is the tensor's principal value of largest size. A coupling is the size of eQVzz/h, for the isotope's tabulated quadrupole moment Q (Stone, IAEA, INDC(NDS)-0833, 2021). A site's number counts its element's sites in the structure's order.", "Spin–orbit coupling is left out, which can move the gradients at and beside U. In our tests it moved some heavy elements' by next to nothing, and Bi's in Bi₂Se₃ by over half.", "The gradients are those of the magnetic state, whose order, uneven filling of the orbitals or slight distortion can give a site a gradient or an asymmetry that the structure's symmetry forbids. Where it makes a site's atoms differ, the largest is given. An NQR line leaves out the hyperfine field of that order, which would split it.", "The remaining notes are on the crystal's structure and ground state.", "A partly filled 5f shell has several states in r²SCAN, and a calculation can end in one that is up to 0.1 eV per atom above the lowest, with another gap and another ranking of the magnetic orders.", "The ground state's moments on uranium are the spins alone, without the orbital moments that spin–orbit coupling brings. The real moments on uranium, and their order, may be quite different, or they may vanish.", "r²SCAN puts the filled 5f levels of uranium too high and the empty ones too low, so the real gap may be much wider than r²SCAN's.", "With spin–orbit coupling a gap in r²SCAN+rVV10 is usually too narrow, so it needn't be nearer the real one than the gap without.", "r²SCAN+rVV10 can choose the wrong magnetic order, or give one to a crystal that really has none."], "caution": "Some of these results are doubtful; see the notes after them.", "values": {"sites": {"K1": {"Vzz_1e21_V_per_m2": -1.94, "asymmetry": 0.8, "Vzz_axis": "at 38° to its shortest bond (to Se)", "isotope": "39K", "quadrupole_coupling_size_MHz": 2.83, "highest_NQR_line_MHz": 1.56}, "K2": {"Vzz_1e21_V_per_m2": -1.31, "asymmetry": 0.05, "Vzz_axis": "at 25° to its shortest bond (to Se)", "isotope": "39K", "quadrupole_coupling_size_MHz": 1.91, "highest_NQR_line_MHz": 0.955}, "Sr": {"Vzz_1e21_V_per_m2": 2.29, "asymmetry": 0.05, "isotope": "87Sr", "quadrupole_coupling_size_MHz": 16.9, "highest_NQR_line_MHz": 2.81}, "U": {"Vzz_1e21_V_per_m2": null}, "Se1": {"Vzz_1e21_V_per_m2": 3.66, "asymmetry": 0.33}, "Se2": {"Vzz_1e21_V_per_m2": 3.81, "asymmetry": 0.26}}}, "structure": {"cell": {"a": 7.57, "b": 13.094, "c": 7.92, "beta": 108.69}, "sites": [["K", "2a", 0, 0, 0], ["K", "4g", 0, 0.327, 0], ["Sr", "4h", 0, 0.1661, 0.5], ["U", "2d", 0, 0.5, 0.5], ["Se", "4i", 0.2708, 0, 0.713], ["Se", "8j", 0.2223, 0.3486, 0.7127]], "relaxed_in": "r²SCAN+rVV10", "starting_structure": "a calculated one from the Alexandria database"}, "ground_state": {"method": "r²SCAN+rVV10", "program": "dft", "energy_above_hull_meV_per_atom": 0, "magnetic_order": "antiferromagnetic"}, "notes_on_the_results": {"notes": ["In 10²¹ V/m², Vzz comes out as +1.95 (asymmetry 0.82) at U. That isn't given as a value, since the f shell may be partly filled, and this calculation can't be relied on for which of its orbitals are filled.", "Where the asymmetry is near 1, Vzz's sign and axis say little.", "The remaining notes are on the crystal's structure and ground state.", "The spins lie 7.6 Å or more apart and hardly couple, so they would be paramagnetic at all but the lowest temperatures.", "The ground state's band edges weren't searched for again with spin–orbit coupling, so its gap with that may be too wide."]}, "run_times": {"this_property": ["r²SCAN+rVV10 single point with electric field gradients (24 atoms, 64 k-points, spin-polarised): 95 s on 16 vCPUs (Intel Xeon)."]}}